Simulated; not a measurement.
{"formula": "Ga2VBr8", "space_group": "C2/m", "property": "orbital make-up of the electronic states", "method": {"name": "r²SCAN+U+rVV10 (U = 1 eV on V), with Löwdin's projections of the states", "program": "our DFT code", "known_error": "In our tests on eleven compounds of Cr to Ni, VASP's U, which acts on other orbitals than our DFT code's, gave the d states 1 to 9 points more of the valence edge, in one made the lowest empty state another band's, and moved the d states' centre up by up to 0.4 eV and the anion's p down by up to 0.6 in the five where those were compared, while another choice of orbitals often changes a share by 10 to 60% of itself."}, "notes": ["Our DFT code projects the states on free atoms' orbitals, made orthogonal by Löwdin's method, and our own script averages over energy, so counts and shares are approximate.", "A shell's centre is the mean energy of the middle 80% of its filled states, over all its element's atoms, and its marks are the means around their 10% and 90% points. Its count includes its share of the bonds, so a formally empty shell has one too.", "Energies are from the valence-band top, and states are counted down to −17 eV. A shell may have gaps between its marks, so its centre is a mean and needn't be a level. Weight in a distant band can pull a mark far out, and the centre too.", "The U lowers the filled states of the shell that it acts on and raises the empty ones, so these figures depend on its size.", "The shares of the highest filled and the lowest empty state are means over any states that are degenerate with them. Those within 0.3 eV can differ, since a flatter band nearby can outweigh that state.", "The rest of the states lies in shells that aren't named, such as most elements' outer s, or in no orbital, as between the atoms. Most metals' empty p shells aren't projected on, so their neighbours' counts and shares take in part of that weight.", "These states are calculated without spin–orbit coupling, which would split Br 4p.", "The remaining notes are on the crystal's structure and ground state.", "In our tests on five chlorides and bromides, the gap in r²SCAN with a U was up to 1.5 eV too narrow.", "r²SCAN+U+rVV10 can choose the wrong magnetic order, or give one to a crystal that really has none."], "caution": "The crystal's structure or ground state is in some doubt; see the notes after the results.", "structure": {"cell": {"a": 13.264, "b": 7.996, "c": 6.276, "beta": 93.39}, "sites": [["Ga", "4i", 0.1759, 0, 0.6195], ["V", "2a", 0, 0, 0], ["Br", "4i", 0.1725, 0, 0.2434], ["Br", "4i", 0.3425, 0, 0.7354], ["Br", "8j", 0.0837, 0.226, 0.7578]], "relaxed_in": "r²SCAN+U+rVV10 (U = 1 eV on V)", "starting_structure": "a calculated one from the Open Quantum Materials Database"}, "values": {"filled_shells": {"Ga 4s": {"electrons_per_atom": 1.0, "centre_eV": -8.15, "lower_mark_eV": -15.6, "upper_mark_eV": -6.1}, "Ga 4p": {"electrons_per_atom": 1.6, "centre_eV": null, "lower_mark_eV": null, "upper_mark_eV": -2.9}, "V 3d": {"electrons_per_atom": 3.6, "centre_eV": -0.78, "lower_mark_eV": -3.4, "upper_mark_eV": 0.0}, "Br 4p": {"electrons_per_atom": 5.3, "centre_eV": -2.65, "lower_mark_eV": -4.8, "upper_mark_eV": -1.4}}, "shares_within_0.3_eV_of_the_valence_band_top_percent": {"V 3d": 82, "Br 4p": 16, "Ga 4s": 1, "the rest": 1}, "shares_within_0.3_eV_of_the_conduction_band_bottom_percent": {"Ga 4s": 43, "Br 4p": 37, "V 3d": 6, "Ga 4p": 1, "the rest": 12}, "shares_of_the_highest_filled_state_percent": {"V 3d": 77, "Br 4p": 22}, "shares_of_the_lowest_empty_state_percent": {"Ga 4s": 43, "Br 4p": 36, "V 3d": 6, "the rest": 15}}, "ground_state": {"method": "r²SCAN+U+rVV10", "program": "our DFT code", "energy_above_hull_meV_per_atom": 0, "magnetic_order": "antiferromagnetic"}, "notes_on_the_results": {"notes": ["Part of Ga 4p lies far down, among the s bands, which pull its lower mark down to −15.4 eV, and can pull its centre too, which comes out at −7.27 eV, so neither is given as a value.", "The remaining notes are on the crystal's structure and ground state.", "The crystal's relaxation moved far from the starting structure."]}, "run_times": {"this_property": ["Our DFT code, r²SCAN+U+rVV10 single point with density of states (22 atoms, 4×4×4 k-mesh, 9×9×9 k-mesh for the density of states, spin-polarised): 4.1 min on 16 vCPUs (Intel Xeon)."]}}